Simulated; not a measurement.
{"formula": "C12H14CdI2N2", "space_group": "C2/c", "property": "electric field gradients and quadrupole couplings", "method": {"name": "r²SCAN+rVV10", "program": "dft", "known_error": "In our tests on 74 crystals, 83 quadrupole couplings of various elements lay typically 10% from the measured ones, and within 25% four times in five, though small ones can be far off."}, "notes": ["The gradients are for atoms at rest. Vzz is the tensor's principal value of largest size. A coupling is the size of eQVzz/h, for the isotope's tabulated quadrupole moment Q (Stone, IAEA, INDC(NDS)-0833, 2021). A site's number counts its element's sites in the structure's order.", "Spin–orbit coupling is left out, which can move the gradients at and beside I. In our tests it moved some heavy elements' by next to nothing, and Bi's in Bi₂Se₃ by over half.", "Our tests had no ²H, and no ¹⁴N in a molecule. Where water or a CH₃, NH₃ or NH₄ group turns, a measured coupling is an average, and can be far smaller.", "The remaining notes are on the crystal's structure and ground state.", "In a crystal of molecules, the gap in r²SCAN+rVV10 was typically 35 to 45% narrower than by G₀W₀ in our tests."], "structure": {"cell": {"a": 25.111, "b": 4.888, "c": 13.505, "beta": 115.91}, "sites": [["N", "8f", 0.0704, 0.2254, 0.2086], ["H", "8f", 0.0518, 0.2555, 0.1254], ["H", "8f", 0.0789, 0.4127, 0.2454], ["H", "8f", 0.0892, 0.1829, 0.5981], ["H", "8f", 0.1662, 0.2742, 0.3987], ["H", "8f", 0.1783, 0.4755, 0.6631], ["H", "8f", 0.2375, 0.1077, 0.1548], ["H", "8f", 0.2438, 0.4846, 0.0369], ["Cd", "4e", 0, 1.03, 0.25], ["C", "8f", 0.1229, 0.0635, 0.2447], ["C", "8f", 0.1258, 0.1479, 0.6783], ["C", "8f", 0.1695, 0.1103, 0.3476], ["C", "8f", 0.1762, 0.3109, 0.7149], ["C", "8f", 0.2197, 0.0529, 0.8831], ["C", "8f", 0.2233, 0.2642, 0.8173], ["I", "8f", 0.0604, 0.3338, 0.9249]], "relaxed_in": "r²SCAN+rVV10", "starting_structure": "a measured one from the Crystallography Open Database"}, "values": {"sites": {"N": {"Vzz_1e21_V_per_m2": -5.42, "asymmetry": 0.38, "isotope": "14N", "quadrupole_coupling_size_MHz": 2.68, "highest_NQR_line_MHz": 2.27}, "H1": {"Vzz_1e21_V_per_m2": 3.3, "asymmetry": 0.11, "isotope": "2H", "quadrupole_coupling_size_MHz": 0.228, "highest_NQR_line_MHz": 0.177}, "H2": {"Vzz_1e21_V_per_m2": 3.38, "asymmetry": 0.12, "isotope": "2H", "quadrupole_coupling_size_MHz": 0.233, "highest_NQR_line_MHz": 0.182}, "H3": {"Vzz_1e21_V_per_m2": 2.84, "asymmetry": 0.08, "isotope": "2H", "quadrupole_coupling_size_MHz": 0.196, "highest_NQR_line_MHz": 0.151}, "H4": {"Vzz_1e21_V_per_m2": 2.86, "asymmetry": 0.09, "isotope": "2H", "quadrupole_coupling_size_MHz": 0.198, "highest_NQR_line_MHz": 0.153}, "H5": {"Vzz_1e21_V_per_m2": 2.88, "asymmetry": 0.05, "isotope": "2H", "quadrupole_coupling_size_MHz": 0.199, "highest_NQR_line_MHz": 0.152}, "H6": {"Vzz_1e21_V_per_m2": 2.86, "asymmetry": 0.06, "isotope": "2H", "quadrupole_coupling_size_MHz": 0.197, "highest_NQR_line_MHz": 0.151}, "H7": {"Vzz_1e21_V_per_m2": 2.9, "asymmetry": 0.06, "isotope": "2H", "quadrupole_coupling_size_MHz": 0.2, "highest_NQR_line_MHz": 0.153}, "Cd": {"Vzz_1e21_V_per_m2": -7.56, "asymmetry": 0.05}, "C1": {"Vzz_1e21_V_per_m2": -3.05, "asymmetry": 0.18}, "C2": {"Vzz_1e21_V_per_m2": 2.34, "asymmetry": 0.25}, "C3": {"Vzz_1e21_V_per_m2": 2.29, "asymmetry": 0.28}, "C4": {"Vzz_1e21_V_per_m2": 3.14, "asymmetry": 0.07}, "C5": {"Vzz_1e21_V_per_m2": 2.98, "asymmetry": 0.13}, "C6": {"Vzz_1e21_V_per_m2": 2.71, "asymmetry": 0.09}, "I": {"Vzz_1e21_V_per_m2": 30.4, "asymmetry": 0.24, "Vzz_axis": "towards a neighbouring Cd", "isotope": "127I", "quadrupole_coupling_size_MHz": 506, "highest_NQR_line_MHz": 150}}}, "ground_state": {"method": "r²SCAN+rVV10", "program": "dft", "energy_above_hull_meV_per_atom": 132, "magnetic_order": "none"}, "notes_on_the_results": {"notes": ["By Löwdin's projections, I's p orbital along the axis of Vzz holds 1.78 electrons, and the two across it 1.94 each on average. These counts move charge from anions to cations, so they compare only between sites with like neighbours, and to about 0.03 electron. In our tests an imbalance of under 0.2 electron followed the gradient poorly."]}, "run_times": {"this_property": ["r²SCAN+rVV10 single point with electric field gradients (62 atoms, 60 k-points): 24 s on 16 vCPUs (Intel Xeon).", "r²SCAN+rVV10 single point (62 atoms, 60 k-points): 24 s on 16 vCPUs (AMD EPYC).", "Together these used 13 vCPU-minutes."]}}